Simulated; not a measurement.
{"formula": "BaMn4Sb12", "space_group": "Im-3", "property": "electric field gradients and quadrupole couplings", "method": {"name": "r²SCAN+rVV10", "program": "dft", "known_error": "In our tests on 74 crystals, none a known magnet or with a U, 83 quadrupole couplings lay typically 10% from the measured ones, but small ones can be far off, and in four salts with nearly degenerate d orbitals Fe's Mössbauer splittings were mostly 1.6 to 3 times too large."}, "notes": ["The gradients are for atoms at rest. Vzz is the tensor's principal value of largest size. A coupling is the size of eQVzz/h, for the isotope's tabulated quadrupole moment Q (Stone, IAEA, INDC(NDS)-0833, 2021).", "Spin–orbit coupling is left out, which can move the gradients at and beside Sb. In our tests it moved some heavy elements' by next to nothing, and Bi's in Bi₂Se₃ by over half.", "The remaining notes are on the crystal's structure and ground state.", "r²SCAN+rVV10 can give a metal moments that are too large, or that the real one lacks, and can choose the wrong order."], "caution": "Some of these results are doubtful; see the notes after them.", "structure": {"cell": {"a": 9.592}, "sites": [["Ba", "2a", 0, 0, 0], ["Mn", "8c", 0.25, 0.25, 0.25], ["Sb", "24g", 0, 0.1521, 0.3443]], "relaxed_in": "r²SCAN+rVV10", "starting_structure": "a guess, made by putting other elements into another crystal's structure, and relaxing or resizing it with learned potentials"}, "values": {"sites": {"Ba": {"Vzz_1e21_V_per_m2": -1.91, "asymmetry": 0.9, "isotope": "137Ba", "quadrupole_coupling_size_MHz": 10.9, "highest_NQR_line_MHz": 6.13}, "Mn": {"Vzz_1e21_V_per_m2": -0.33, "asymmetry": 0.99, "isotope": "55Mn", "quadrupole_coupling_size_MHz": 2.63, "highest_NQR_line_MHz": 0.696}, "Sb": {"Vzz_1e21_V_per_m2": -19.9, "asymmetry": 0.35, "Vzz_axis": "along ⟨100⟩", "isotope": "121Sb", "quadrupole_coupling_size_MHz": 261, "highest_NQR_line_MHz": 76.4}}}, "ground_state": {"method": "r²SCAN+rVV10", "program": "dft", "energy_above_hull_meV_per_atom": 55, "magnetic_order": "antiferromagnetic"}, "notes_on_the_results": {"notes": ["By Löwdin's projections, Sb's p orbital along the axis of Vzz holds 1.31 electrons, and the two across it 1.06 each on average. These counts move charge from anions to cations, so they compare only between sites with like neighbours, and to about 0.03 electron. In our tests such counts followed large changes of a gradient, but not always those of about 10%.", "At Ba and Mn, a coarser mesh of k-points may change the gradient by up to a quarter, or by 0.04 × 10²¹ V/m² where it is small.", "The gradients are those of the magnetic state, whose order, uneven filling of the orbitals or slight distortion can give a site a gradient or an asymmetry that the structure's symmetry forbids. Where it makes a site's atoms differ, the largest is given. Vzz runs from −19.9 to −15.8 at Sb. An NQR line leaves out the hyperfine field of that order, which would split it.", "Where the asymmetry is near 1, Vzz's sign and axis say little.", "The remaining notes are on the crystal's structure and ground state.", "In its magnetic order, a distortion strains the crystal by up to 0.6% and shifts atoms by up to 0.02 Å, which is averaged out in the structure that is given."]}, "run_times": {"this_property": ["r²SCAN+rVV10 single point with electric field gradients, 2 runs (34 atoms, spin-polarised): 46 s (54 k-points) and 3.4 min (128 k-points) on 16 vCPUs.", "r²SCAN+rVV10 single point (34 atoms, 108 k-points, spin-polarised): 2.4 min on 16 vCPUs (AMD EPYC).", "Together these used 1.7 vCPU-hours."]}}